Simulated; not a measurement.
{"formula": "La3Rh2In3", "space_group": "C2/m", "property": "plasma frequency and Fermi velocity", "method": {"name": "r²SCAN", "program": "The DFT code and BoltzTraP2 26.3.1", "known_error": "In our tests on 28 metals, its plasma frequencies missed the measured ones by 13% in the median and were mostly too high, most of all in the magnets Fe and FeSn, at 1.7 and 2.6 times the measured."}, "notes": ["BoltzTraP2 interpolated the bands from 854 irreducible k-points. The sums over the Fermi surface are at 300 K, without spin–orbit coupling. The plasma frequency is Drude's, unscreened. All electrons are taken to have one mean free path λ, which isn't calculated. Correlations that make electrons heavier are left out."], "structure": {"cell": {"a": 16.861, "b": 4.851, "c": 5.175, "beta": 99.12}, "sites": [["La", "2a", 0, 0, 0], ["La", "4i", 0.1671, 0, 0.577], ["Rh", "4i", 0.2105, 0, 0.1069], ["In", "2d", 0, 0.5, 0.5], ["In", "4i", 0.3626, 0, 0.9492]], "relaxed_in": "r²SCAN", "starting_structure": "a calculated one from the Open Quantum Materials Database"}, "values": {"plasma_frequency_eV": 2.84, "rms_fermi_velocity_1e5_m_per_s": 4.03, "resistivity_times_mean_free_path_1e-16_ohm_m2": 26.1, "lowest_plasma_frequency_eV": 2.36, "highest_plasma_frequency_eV": 3.33, "resistivity_times_mean_free_path_along_best_axis_1e-16_ohm_m2": 19.3, "resistivity_times_mean_free_path_along_worst_axis_1e-16_ohm_m2": 37.6}, "ground_state": {"method": "r²SCAN", "program": "dft", "energy_above_hull_meV_per_atom": 0, "magnetic_order": "none"}, "notes_on_the_results": {"notes": ["The plasma frequency is 3.33 eV at 19° from [10−1], 2.75 at 35° from the normal to the ab plane and 2.36 along b, with a root mean square of 2.84. On their own k-mesh, these sums have 0.50 states per eV and atom at the Fermi level.", "The resistivity times λ is 19.3 × 10⁻¹⁶ Ω m² at 26° from [10−1], 27.4 at 30° from [101] and 37.6 along b, with a harmonic mean of 26.1."]}, "run_times": {"this_property": ["r²SCAN single point with band energies, 5 runs (8 atoms, 240 k-points): from 15 s (bands at 112 k-points) to 28 s (bands at 854 k-points) on 16 vCPUs (AMD EPYC), summing to 1.8 min.", "BoltzTraP2, band interpolation and Boltzmann transport, 3 runs (8 atoms): from 4 s (6 bands, 112 irreducible k-points) to 7 s (7 bands, 854 irreducible k-points) on 4 vCPUs (AMD EPYC), summing to 15 s.", "Together these used 30 vCPU-minutes."]}}